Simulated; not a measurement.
{"formula": "Mg2SiO4", "space_group": "Imma", "property": "point defect", "of": {"defect": "Li on Mg's site", "site": ["Mg", "4a", 0, 0, 0]}, "method": {"name": "DD-RSH-CAM supercell at one k-point, with the atoms held where r²SCAN left them after a search in PBEsol, and corrected for its size", "program": "VASP 6.6.1, with our DFT code for the band gap and the permittivities, and pydefect 0.10.1 for the correction", "known_error": "Four deep acceptors' levels were 0.4 to 1.2 eV deeper than measured."}, "notes": ["Charges from +1 to −1 were calculated, in a supercell of 112 atoms whose images lie 10.0 Å apart. There, at one mean-value k-point, away from Γ, VASP relaxed nine defect structures with PBEsol, and then, with r²SCAN, the best at each charge that the defect held. A relaxation stops, often at its first step in the second functional, once it is predicted to gain under 4 meV more in the first or 8 meV in the second, and that gain is counted. One that runs out of steps may have up to 50 meV left. The size correction (after Kumagai and Oba) uses a static permittivity of 7.4 to 7.9 by axis. Of three sites it is on the one that is lowest at a charge of −1, by 0.33 and 0.38 eV in PBEsol. Its other charges were started only there, and on another site its levels may differ.", "This Li has no valence electron left to give once the defect's charge is −1, so at +1 the further holes are on the host's atoms, some of which may have formed a new bond. Only the nearest neighbours are listed, so longer bonds may be left out.", "The remaining notes are on the crystal's structure and ground state.", "The measured crystal that matches it was made under high pressure, and may be only metastable at normal pressure.", "A real form can lie above another if it is made at high pressure or temperature. DFT can also misrank two forms, as r²SCAN puts rutile above anatase, and hcp Co above bcc.", "The gap in r²SCAN is typically 20 to 30% too narrow, by our tests."], "caution": "Some of these results are doubtful; see the notes after them.", "values": {"host_band_gap_eV": 8.85, "stable_charges": [1, 0, -1], "further_charges_may_be_stable": true, "transition_levels": [{"charges": "+1/0", "above_valence_band_eV": 1.6, "below_conduction_band_eV": 7.24}, {"charges": "0/-1", "above_valence_band_eV": 2.08, "below_conduction_band_eV": 6.76}]}, "structure": {"cell": {"a": 5.7, "b": 11.439, "c": 8.248}, "sites": [["Mg", "4a", 0, 0, 0], ["Mg", "4e", 0, 0.25, 0.0289], ["Mg", "8g", 0.25, 0.6275, 0.25], ["Si", "8h", 0, 0.1198, 0.3831], ["O", "4e", 0, 0.25, 0.2828], ["O", "4e", 0, 0.25, 0.7826], ["O", "8h", 0, 0.0098, 0.2553], ["O", "16j", 0.239, 0.1227, 0.4926]], "relaxed_in": "r²SCAN", "starting_structure": "a measured one from the Crystallography Open Database"}, "ground_state": {"method": "r²SCAN", "program": "our DFT code", "energy_above_hull_meV_per_atom": 38, "magnetic_order": "none"}, "notes_on_the_results": {"notes": ["VASP then ran DD-RSH-CAM on three of the defect's structures and on the perfect cell, with the atoms held. Those are the states that were stable in r²SCAN or might become so, and the hybrid hasn't tested any other charge. The valence-band top is the perfect cell's highest level, moved by r²SCAN's step from its k-point to the true top, and the gap of 8.8 eV is DD-RSH-CAM's by our DFT code. DD-RSH-CAM's share of exact exchange falls from 100% at short range to 35% at long range, which is the inverse of the crystal's electronic permittivity, and is half way between at 0.3 Å.", "As the Fermi level rises through the gap, the defect's charge goes from +1 to 0, then −1. (+1/0) lies 1.60 eV above the valence-band top and 7.24 eV below the conduction-band bottom. (0/−1) lies 2.08 eV above the valence-band top and 6.76 eV below the conduction-band bottom.", "Counting from the valence-band top, the study from r²SCAN's energies, in HSE06's gap of 6.6 eV, has (0/−1) at 1.34 eV. That puts (0/−1) 5.29 eV below HSE06's conduction-band bottom. That study's energy at a charge of 0 isn't plain r²SCAN's, whose self-interaction tends to spread a carrier. The trapped hole's energy is taken from its orbital, as calculated in the same structure without that carrier.", "At a charge of −1, it has 6 O at 2.06 to 2.16 Å, where Mg had 6 O at 2.05 to 2.11 Å. At a charge of 0, with one unpaired electron and 81% of the atoms' spin on one O, it has 6 O at 1.93 to 2.28 Å, where Mg had 6 O at 2.05 to 2.11 Å. At a charge of +1, it has 6 O at 1.88 to 2.15 Å, where Mg had 6 O at 2.05 to 2.11 Å, and lies 0.3 Å off the site.", "At a charge of +1, DD-RSH-CAM leaves a force of 1.8 eV/Å, net of any in the perfect cell, on an atom, so that state might gain up to some tenths of an eV by relaxing. With self-interaction taken out, the study in r²SCAN traps a hole 1.34 eV from the valence-band top, at a charge of 0. Methods can differ by half an eV or more on such a carrier, even on one structure.", "No starting structure put a second hole into the first one's distortion, so a state with two may lie lower than any here, which would deepen its level or add one.", "In the study in r²SCAN, the last hole at a charge of +1 is bound hardly more deeply, if at all, than one that traps itself in the perfect crystal, which gains 1.04 eV with its self-interaction avoided. So it may belong or pass to the host, and that charge may not be stable. In our tests on nine oxides of Zn, Cd or main-group metals, DD-RSH-CAM's gap was always wider than the measured one, by 0.7 eV on average. So this gap may be too wide, and levels may lie nearer one edge or both than is given.", "The remaining notes are on the crystal's structure and ground state.", "The crystal lies 38 meV per atom above another structure of this formula, a measured one (COD 9014297) in space group Pnma."]}, "run_times": {"this_property": ["Our DFT code, r²SCAN DFPT permittivity and Born charges with their ground state (28 atoms, 32 k-points, further k-points of its own for the field's response): 10 s on 16 vCPUs (AMD EPYC).", "Our DFT code, RPA@r²SCAN dielectric matrix at one q-point with its ground state (28 atoms, 3 k-points, 1,122 empty bands, 150 eV screening cutoff): 27 s on 16 vCPUs (AMD EPYC).", "Our DFT code, DD-RSH-CAM single point (28 atoms, 32 k-points): 57 s on 16 vCPUs (AMD EPYC).", "Our DFT code, r²SCAN single point (28 atoms, 32 k-points): 9 s on 4 vCPUs (Intel Xeon 6975P-C).", "Our DFT code, HSE06 single point (28 atoms, 32 k-points): 71 s on 16 vCPUs (AMD EPYC).", "Our DFT code, r²SCAN single point with band energies (28 atoms, 75 k-points, bands at 4 k-points): 12 s on 4 vCPUs (Intel Xeon 6975P-C).", "Our DFT code, r²SCAN DFPT Γ-point phonons, permittivity and Born charges with their ground state (28 atoms, 32 k-points, further k-points of its own for the field's response): 82 s on 4 vCPUs (AMD EPYC 9R05).", "pydefect, finite-size charge corrections, 17 runs: 2 to 3 s each on 4 vCPUs (Intel Xeon), summing to 37 s.", "Its runs, timed or not, include those on the perfect crystal, and the semilocal search for the defect's structures."]}}